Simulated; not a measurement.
{"reaction": "SbEt → Sb + Et", "what": "Loss of Et from ethylantimony as a radical, in the gas", "ligands": {"Et": "ethyl"}, "about": "Each species is calculated as one uncharged molecule in vacuum, in its lowest form found, whatever its form in a real solid, liquid or vapour. Molecules are chosen to fill series, and some have never been made.", "series": ["Loss of Et from MEt as a radical, in the gas", "Loss of X from SbX as a radical, in the gas", "Loss of Et from SbEtₙ as a radical, in the gas"], "method": {"program": "The DFT code, in Gaussian basis sets, with all electrons and scalar relativity (X2C).", "structures": "Shapes, conformers and spins were searched with the learned potential OrbMol-v2. The lowest few of each spin were then relaxed in PBE0-D3(BJ), which also gave the harmonic vibrations. That used x2c-TZVPPall on C and H, and the energies' basis on other atoms.", "energies": "Single points on those structures, each with a search for lower electronic states, in x2c-TZVPPall (quadruple zeta from K on) with added diffuse functions, and with no counterpoise correction. Open shells are unrestricted, and so is a singlet where that lowers it. Each species has the spin that is lowest in ωB97M-V, which is the main method. ωB97M(2) is a double hybrid.", "CCSD(T)": "On restricted Hartree–Fock orbitals, in x2c-TZVPPall, plus MP2's change on going to x2c-QZVPPall with added diffuse functions. Hf to Hg instead have cc-pwCVTZ-PP and cc-pwCVQZ-PP, with core potentials. The valence is correlated, with any shells just under it, and the rest is frozen. It isn't extrapolated to a complete basis.", "thermal_terms": "An ideal gas at 1 bar, of rigid rotors with PBE0-D3(BJ)'s unscaled harmonic vibrations. The entropy of modes under about 100 cm⁻¹ is damped by Grimme's formula. Only one conformer counts, so entropies and free energies of floppy molecules are rough. All the methods share these terms, and the spin–orbit shift.", "charges_and_bond_orders": "Intrinsic charges and spin populations come from the DFT code's own form of intrinsic atomic orbitals, and bond orders are Wiberg–Mayer indices in similar orbitals.", "spin_orbit_coupling": "Its shift is that of self-consistent two-component PBE0, in a triple-zeta basis with spin–orbit core potentials on heavy atoms. A light degenerate radical has its first-order lowering instead, and a free F, Cl or Br atom has its hydride's shift plus that lowering (an atom's from the DFT code's built-in PBE atom)."}, "check_against_measurements": "On 36 measured main-group bond enthalpies (nearly all to H, halogens or alkyls, and none of them to Ga or In), ωB97M-V is off by a mean of 10 kJ/mol (3.1%), and passes the marks that were set beforehand. Its changes between like molecules are 18% off, and 40 of the 40 clear ones have the right sign. The other methods' mean errors are PBE0-D3(BJ) 4.7% on 39, r²SCAN-D4 5.4% on 39, ωB97M(2) 3.3%, CCSD(T) 3.3% on 38. Cases that the two ωB97M functionals were probably fitted to don't count for those.", "check_of_the_search": "Of 139 random reactions that were searched again, with 2.5 times the effort and other random starts, 0 of 263 species and 2 of 32 saddles came out over 4 kJ/mol lower. The largest fall in a barrier was 41 kJ/mol (13%). The reaction enthalpies moved by a mean of 0.1 kJ/mol (0.04%). That leaves out 1 whose repeat hadn't ended.", "products_less_reactants": {"enthalpy_at_298_K_kJ_per_mol": {"ωB97M-V": 191.4, "PBE0-D3(BJ)": 190.4, "r²SCAN-D4": 178.1, "ωB97M(2)": 193.7, "CCSD(T)": 185.9}, "agreement": "The 5 values agree on its sign. They span 16 kJ/mol, or 8% of ωB97M-V's.", "its_parts_kJ_per_mol": {"ωB97M-V electronic energy": 200.9, "spin–orbit shift": -1.5, "PBE0-D3(BJ) zero-point energy": -13.0, "heating to 298 K": 4.9}, "PBE0-D3(BJ)_entropy_at_298_K_J_per_mol_K": 129, "ωB97M-V_Gibbs_energy_at_1_bar_kJ_per_mol": {"298 K": 153, "500 K": 127, "700 K": 101}, "D3(BJ)_dispersion's_part_of_PBE0's_value_kJ_per_mol": 7.5}, "the_broken_bond_in_PBE0-D3(BJ)": {"ligand": "Et", "distances_Å": {"Sb–C": 2.175}, "bond_order": 0.97, "relaxed_force_constant_N_per_m": 188, "ligand's_intrinsic_charge_e": -0.19, "ligand's_Bader_charge_e": -0.31, "electronic_energy_to_part_the_unrelaxed_fragments_kJ_per_mol": 230, "their_relaxation_afterwards_kJ_per_mol": {"the rest": 0, "the ligand": -30}}, "ceilings_on_the_rate": {"method": "A rough ceiling, as no path was searched: the equilibrium constant, times the rate at which the two products would rejoin if every collision of hard spheres 5 Å across did so, and at most kT/h. A barrier to rejoining, a change of spin or the need to line up makes the real rate lower, perhaps by powers of ten. It's the forward rate alone, in the high-pressure limit, so a small molecule at a reactor's pressure can be far slower, and a surface far faster. The rates aren't checked against measurements, and an error of 10 kJ/mol changes one 8-fold at 300 °C. The methods share their entropies, whose error can be tenfold too, and isn't in the spread.", "200 °C": {"log10_of_the_rate_per_s": {"ωB97M-V": -4.5, "PBE0-D3(BJ)": -4.4, "r²SCAN-D4": -3.0, "ωB97M(2)": -4.8, "CCSD(T)": -3.9}, "spread_across_methods_in_powers_of_ten": 1.7, "in_ωB97M-V": {"set_by": "the products' parting", "ΔH_kJ_per_mol": 193, "log10_of_the_prefactor_of_exp(−ΔH/RT)_per_s": 16.8}}, "300 °C": {"log10_of_the_rate_per_s": {"ωB97M-V": -0.8, "PBE0-D3(BJ)": -0.8, "r²SCAN-D4": 0.4, "ωB97M(2)": -1.1, "CCSD(T)": -0.3}, "spread_across_methods_in_powers_of_ten": 1.4, "in_ωB97M-V": {"set_by": "the products' parting", "ΔH_kJ_per_mol": 193, "log10_of_the_prefactor_of_exp(−ΔH/RT)_per_s": 16.8}}, "400 °C": {"log10_of_the_rate_per_s": {"ωB97M-V": 1.7, "PBE0-D3(BJ)": 1.8, "r²SCAN-D4": 2.8, "ωB97M(2)": 1.5, "CCSD(T)": 2.2}, "spread_across_methods_in_powers_of_ten": 1.2, "in_ωB97M-V": {"set_by": "the products' parting", "ΔH_kJ_per_mol": 193, "log10_of_the_prefactor_of_exp(−ΔH/RT)_per_s": 16.7}}}, "species": [{"species": "SbEt", "name": "ethylantimony", "formula": "C2H5Sb", "spin": "triplet", "⟨S²⟩_in_ωB97M-V": 2.005, "spins_tried": ["singlet", "triplet"], "starts_relaxed": {"by the learned potential": 34, "by DFT, until clearly higher": 6}, "in_PBE0-D3(BJ)": {"bonds_to_the_centre": [{"ligand": "Et", "count": 1, "distances_Å": {"Sb–C": 2.175}, "bond_order": 0.97, "relaxed_force_constant_N_per_m": 188, "ligand's_intrinsic_charge_e": -0.19}], "centre's_charge_e": {"intrinsic": 0.19, "Bader": 0.31}, "centre's_intrinsic_spin_population": 2.01, "dipole_moment_D": 1.0, "highest_filled_level_eV": -5.94, "orbital_gap_eV": 3.47, "zero_point_energy_kJ_per_mol": 168.8, "entropy_at_298_K_J_per_mol_K": 307, "strongest_harmonic_infrared_bands_[cm⁻¹,km/mol]": [[491, 13], [1207, 20], [3034, 42], [3101, 21], [3125, 24]], "atoms_Å": "Sb 0.000 0.000 0.000; C -1.157 0.842 -2.761; C 0.122 0.290 -2.152; H -2.004 0.173 -2.590; H -1.418 1.813 -2.335; H -1.054 0.973 -3.842; H 0.967 0.959 -2.331; H 0.382 -0.678 -2.585"}}, {"species": "Sb", "name": "antimony atom", "formula": "Sb", "spin": "quartet", "⟨S²⟩_in_ωB97M-V": 3.751, "spins_tried": ["doublet", "quartet"], "electronic_energies_of_other_low_spins_over_this_one_kJ_per_mol": {"broken-symmetry doublet (a mixture of spins, with ⟨S²⟩ = 1.76 in ωB97M-V)": {"ωB97M-V": 51.6, "PBE0-D3(BJ)": 58.2, "r²SCAN-D4": 51.8, "ωB97M(2)": 62.8}}, "in_PBE0-D3(BJ)": {"centre's_intrinsic_spin_population": 3.0, "dipole_moment_D": 0.0, "highest_filled_level_eV": -6.52, "orbital_gap_eV": 3.9, "zero_point_energy_kJ_per_mol": 0.0, "entropy_at_298_K_J_per_mol_K": 180, "atoms_Å": "Sb 0.000 0.000 0.000"}}, {"species": "Et", "name": "ethyl radical", "formula": "C2H5", "smiles": "[CH2]C", "spin": "doublet", "⟨S²⟩_in_ωB97M-V": 0.753}], "run_times": ["search over shapes, conformers and spins, with the learned potential OrbMol-v2, 2 runs (7 to 8 atoms): 14 to 41 s each on 4 vCPUs (Intel Xeon).", "PBE0-D3(BJ) relaxations and vibrations, in the DFT code, 3 runs (1 to 8 atoms): 20 to 288 s each on 4 vCPUs (AMD EPYC).", "single points in four functionals, with PBE0's charges and bond orders, in the DFT code, 4 runs (1 to 8 atoms): 14 to 73 s each on 4 vCPUs (AMD EPYC).", "PBE0 single points without and with spin–orbit coupling, in the DFT code, 3 runs (1 to 8 atoms): 6 to 24 s each on 4 vCPUs (AMD EPYC).", "CCSD(T) in a triple-zeta basis, and MP2 in a quadruple-zeta one, in the DFT code (8 atoms): 69 s on 8 vCPUs (AMD EPYC).", "CCSD(T) in a triple-zeta basis, and MP2 in a quadruple-zeta one, in the DFT code, 2 runs (1 to 7 atoms): 8 to 9 s each on 4 vCPUs (AMD EPYC).", "PBE0-D3(BJ) single points of the two unrelaxed fragments, in the DFT code (1 atoms): 7 s on 4 vCPUs (AMD EPYC)."]}